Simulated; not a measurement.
{"formula": "Sc3Ni2Ga7", "space_group": "Cmmm", "property": "orbital make-up of the electronic states", "method": {"name": "r²SCAN, with Löwdin's projections of the states", "program": "our DFT code", "known_error": "In our tests on 61 crystals, our DFT code and VASP agreed within 0.05 eV on a centre and 1 point on a share nine times in ten, but another choice of orbitals often changes a share by 10 to 60% of itself, and typically moves a centre by 0.1 eV, or by 0.3 for an early metal's d and 0.7 for a metal's p."}, "notes": ["Our DFT code projects the states on free atoms' orbitals, made orthogonal by Löwdin's method, and our own script averages over energy, so counts and shares are approximate.", "A shell's centre is the mean energy of the middle 80% of its filled states, over all its element's atoms, and its marks are the means around their 10% and 90% points. Its count includes its share of the bonds, so a formally empty shell has one too.", "Energies are from the Fermi level, and states are counted down to −12 eV, or −17 for Sc 3d, Ga 4s and Ga 4p. A shell may have gaps between its marks, so its centre is a mean and needn't be a level. Weight in a distant band can pull a mark far out, and the centre too.", "Densities of states are of both spins, and are converged to about 5%, except beside narrow peaks and in dips. Those at the Fermi level are averaged over about 0.1 eV, so beside a steep edge they take in its tail.", "The rest of the states lies in shells that aren't named, such as most elements' outer s, or in no orbital, as between the atoms. Most metals' empty p shells aren't projected on, so their neighbours' counts and shares take in part of that weight.", "The d shell of Sc is wide enough to take in part of the neighbours' states, so its weight in the filled states and at the Fermi level can be too high."], "values": {"filled_shells": {"Sc 3d": {"electrons_per_atom": 1.8, "centre_eV": -1.86, "lower_mark_eV": -6.0, "upper_mark_eV": -0.3}, "Ni 3d": {"electrons_per_atom": 8.9, "centre_eV": -2.26, "lower_mark_eV": -3.4, "upper_mark_eV": -1.1}, "Ga 4s": {"electrons_per_atom": 1.1, "centre_eV": -6.66, "lower_mark_eV": -9.7, "upper_mark_eV": -2.8}, "Ga 4p": {"electrons_per_atom": 2.3, "centre_eV": -3.3, "lower_mark_eV": -8.0, "upper_mark_eV": -0.7}}, "states_at_the_fermi_level_per_eV_per_atom": 0.45, "mean_states_per_eV_per_atom_in_ranges_from_the_fermi_level": {"−1.5 to 0 eV": 0.6, "−0.3 to 0 eV": 0.45, "0 to 0.3 eV": 0.41, "0 to 1.5 eV": 0.41}, "shares_at_the_fermi_level_percent": {"Sc 3d": 40, "Ga 4p": 35, "Ni 3d": 18, "Ga 4s": 4, "the rest": 3}, "states_at_the_fermi_level_per_eV_per_atom_of_its_element": {"Sc 3d": 0.71, "Ni 3d": 0.47, "Ga 4s": 0.029, "Ga 4p": 0.27}}, "structure": {"cell": {"a": 4.005, "b": 24.995, "c": 3.972}, "sites": [["Sc", "2a", 0, 0, 0], ["Sc", "4j", 0, 0.318, 0.5], ["Ni", "4i", 0, 0.1313, 0], ["Ga", "2c", 0.5, 0, 0.5], ["Ga", "4i", 0, 0.2226, 0], ["Ga", "4i", 0, 0.416, 0], ["Ga", "4j", 0, 0.0838, 0.5]], "relaxed_in": "r²SCAN", "starting_structure": "a calculated one from the Alexandria database"}, "ground_state": {"method": "r²SCAN", "program": "our DFT code", "energy_above_hull_meV_per_atom": 52, "magnetic_order": "none"}, "notes_on_the_results": {"notes": ["Within 1.5 eV of the Fermi level the density of states, per eV and atom and averaged over about 0.1 eV, is highest (0.75) at −1.35 eV. Within 1.5 eV of the Fermi level it is lowest (0.30) at +1.40 eV.", "The remaining notes are on the crystal's structure and ground state.", "The crystal's relaxation began in space group P2/m with 12 atoms in the primitive cell, and ended within 0.03 Å of the higher symmetry of space group Cmmm."]}, "run_times": {"this_property": ["Our DFT code, r²SCAN single point with density of states (12 atoms, 243 k-points, 1,734-point k-mesh for the density of states): 71 s on 16 vCPUs (Intel Xeon)."]}}